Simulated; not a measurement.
{"step": "Si–H → bare Si + H in a nearby bond", "site": "a dangling bond on Si, backed by three Si (a model of the Pb1 centre)", "place": "1.0 Å into the Si from interface 1, Si(001) under SiO₂", "stack": "SiO₂ on Si(001) (model 3)", "series": ["H that leaves one passivated site, to end in a nearby bond (at H109, a dangling bond on Si, backed by three Si (a model of the Pb1 centre)) in a stack of SiO₂ on Si(001) (model 3), by the charge", "the step X–H → bare X + H in a nearby bond (X is the site's own atom), at the dangling bonds in a stack of SiO₂ on Si(001) (model 3)", "X–H → bare X + H in a nearby bond (X is the site's own atom), at the dangling bond that H109 leaves in a stack of SiO₂ on Si(001) (model 3), and in stacks of the same bonding, by the channel's share of Ge"], "model": "The clean cell has 208 atoms and is 10.9 × 10.9 Å in the plane. It repeats 18 Å of Si and 12 Å of amorphous SiO₂, with no vacuum. In the plane the Si has r²SCAN's lattice constant (a = 5.444 Å). The film is one small, fully bonded network of about 2.2 g/cm³, which stands in for the glass. The channel's atoms with one, two and three bonds to O number 2, 5 and 2 at interface 1, and 2, 5 and 0 at interface 2. The cell is one of 48 networks that were annealed by switching bonds under a model of springs, with six H atoms on chosen sorts of site. The learned potential PET-MAD relaxed the lowest, and r²SCAN chose among eight for a low energy, a clean gap, a small field in the channel and a usual density. The cell was aged until 47 anneals and pushes with PET-MAD proposed nothing that r²SCAN put 0.01 eV lower. r²SCAN then relaxed its atoms and its period. A real interface has many local structures, and this is only one. The disorder of so small a cell leaves a built-in field of about 0.5 V/nm in the film, in HSE06, which shifts its levels with depth.", "method": "Plane-wave PAW DFT in our DFT code, with waves that fade out about a cutoff of 510 eV and end at 561, the one k-point (¼, ¼, ¼) and 0.01 eV of Gaussian smearing. A model of springs sketched routes for this step, with its possible partners and the sides from which they meet. A learned potential followed those, and proposed 4 routes. The meta-GGA r²SCAN took a single point at each one's top, and relaxed the ends of each, with all atoms free in a fixed lattice. It ran a climbing-image nudged elastic band of five inner images on 2 of them, and the one with about the lowest top is given, with a preference for the named bonds and for low ends. The screened hybrid HSE06 then relaxed that route's ends and band again. The values in the double range-separated hybrid HISS are single points on HSE06's structures. The values in the GGA RPBE are single points on r²SCAN's structures. The periodic images of each stage's fitted dipole are removed by this study's own model of layered dielectrics. Every functional's start, top and end were solved with a search for lower electronic states. This is one step at one site of one model, and another mechanism can be lower. The energies have no vibrations, tunnelling or temperature.", "known_errors": "Against 10 measured activation energies of H₂'s reaction with dangling bonds and of the H's loss, with zero-point terms, HSE06 was 0.35 eV off on average (16% of their size). That missed our marks, but beat predicting no change between like cases. The others' mean misses were: HISS 0.36 eV (17%), r²SCAN 0.39 eV (18%). At the Si and Ge of a channel, its barriers counted from H₂ in the gas were on average 0.33 eV too low (21%), and its energies to free an H atom 0.48 eV too high (18%). Some of the measured barriers count from H₂ dissolved in the oxide, which could move that first error by 0.1 eV (6%) either way. Those are all in Si, SiGe, SiC or SiO₂, and no other material's, passivant's or step's energy was checked. In 162 cases drawn at random, a wider search from another seed found a top over 0.1 eV lower in r²SCAN for 11, by up to 1.05 eV (65% of its barrier). In 124 cases, VASP's r²SCAN barrier on the same structures differed by 0.01 eV on average (0.9%).", "conventions": "The reaction energy is the end's less the start's. Each is this route's own local minimum, with the reactants or the products side by side, and their lowest form can lie well under it. Atoms keep their numbers in the clean stack, but for added ones and the site's own H, which follow those, and z runs across the layers. Each near atom is given in one periodic image, so a bond may cross the cell's edge. An IAO charge is an atom's charge in our DFT code's intrinsic atomic orbitals.", "bonds_in_HSE06": {"broken": ["Si91–Si99", "Si102–H209"], "formed": ["Si91–H209", "Si99–H209"]}, "barrier_eV": {"HSE06": 2.6, "HISS": 2.87, "r²SCAN": 2.51, "RPBE": 2.36}, "reverse_barrier_eV": {"HSE06": 0.56, "HISS": 0.66, "r²SCAN": 0.54, "RPBE": 0.49}, "reaction_energy_eV": {"HSE06": 2.04, "HISS": 2.21, "r²SCAN": 1.97, "RPBE": 1.86}, "agreement_of_the_functionals": {"spread_of_the_barrier": "0.51 eV, or 20% of HSE06's barrier", "all_give_the_reaction_energy_one_sign": true}, "paths": {"HSE06": {"distance_along_it_angstrom": [0.0, 0.64, 1.39, 2.0, 2.68, 3.47, 4.14], "uncorrected_energy_eV": [0.0, 0.14, 0.9, 1.96, 2.6, 2.15, 2.04], "lengths_angstrom": {"Si91–Si99": [2.35, 2.35, 2.37, 2.39, 2.6, 3.05, 3.19], "Si91–H209": [3.21, 2.95, 2.36, 1.82, 1.56, 1.61, 1.63], "Si99–H209": [4.09, 3.63, 2.92, 2.51, 1.93, 1.58, 1.57], "Si102–H209": [1.47, 1.47, 1.48, 1.54, 2.03, 2.7, 3.08]}}, "r²SCAN": {"distance_along_it_angstrom": [0.0, 0.65, 1.4, 2.01, 2.7, 3.36, 4.12], "uncorrected_energy_eV": [0.0, 0.14, 0.88, 1.88, 2.51, 2.13, 1.97], "lengths_angstrom": {"Si91–Si99": [2.36, 2.35, 2.37, 2.4, 2.61, 2.99, 3.19], "Si91–H209": [3.22, 2.97, 2.37, 1.84, 1.57, 1.61, 1.63], "Si99–H209": [4.11, 3.64, 2.92, 2.5, 1.92, 1.59, 1.57], "Si102–H209": [1.47, 1.47, 1.48, 1.54, 2.06, 2.64, 3.07]}}}, "hydrogen's_vibrations_in_r²SCAN": {"moving_atoms_with_all_others_held": ["H209"], "harmonic_modes_per_cm": {"start": [604, 666, 2251], "top": ["685i", 670, 1795], "end": [565, 651, 2049]}, "zero_point_energy_to_add_eV": {"barrier": {"H": -0.065, "D": -0.046}, "reverse_barrier": {"H": -0.05, "D": -0.035}, "reaction_energy": {"H": -0.016, "D": -0.011}}}, "rates": {"about": "Estimates as (kT/h) exp(−barrier/kT), with any zero-point term above, and with no entropy or tunnelling. They are for atoms that already lie as at that end, so the supply of a reactant isn't in them. A barrier under 0.15 eV has none, nor has a path with no top between its ends, or an end that is held or that lies over a dip. The isotope ratio is from the harmonic partition functions of the modes above. An error of 0.1 eV is a factor of 18 at 125 °C, and of 6 at 400 °C.", "forward at 125 °C": {"log10_per_second": {"HSE06": -19.2, "HISS": -22.6, "r²SCAN": -18.0, "RPBE": -16.1}, "spread_in_decades": 6.5, "rate_over_that_with_D_for_every_moving_H": 2.0}, "forward at 400 °C": {"log10_per_second": {"HSE06": -5.8, "HISS": -7.9, "r²SCAN": -5.2, "RPBE": -4.0}, "spread_in_decades": 3.9, "rate_over_that_with_D_for_every_moving_H": 1.7}, "reverse at 125 °C": {"log10_per_second": {"HSE06": 6.5, "HISS": 5.2, "r²SCAN": 6.7, "RPBE": 7.3}, "spread_in_decades": 2.1, "rate_over_that_with_D_for_every_moving_H": 1.7}, "reverse at 400 °C": {"log10_per_second": {"HSE06": 9.3, "HISS": 8.6, "r²SCAN": 9.5, "RPBE": 9.9}, "spread_in_decades": 1.3, "rate_over_that_with_D_for_every_moving_H": 1.6}}, "electrons_in_HSE06": {"gap of Si, eV": 1.13, "start": {"iao_charges": {"H209": -0.06, "Si102": 0.0, "Si91": -0.12, "Si99": 1.09}}, "top": {"iao_charges": {"H209": 0.04, "Si102": -0.34, "Si91": 0.05, "Si99": 1.13}, "localised orbitals over the valence edge of Si": [{"eV": 0.02, "spin": "both", "filling": 1.0, "largest_shares": {"Si102": 0.39, "Si91": 0.06}}, {"eV": 2.14, "spin": "both", "filling": 0.0, "largest_shares": {"H209": 0.07, "Si91": 0.06, "Si99": 0.05, "Si102": 0.04}}]}, "end": {"iao_charges": {"H209": -0.19, "Si102": -0.35, "Si91": 0.2, "Si99": 1.3}, "localised orbitals over the valence edge of Si": [{"eV": 0.01, "spin": "both", "filling": 1.0, "largest_shares": {"Si102": 0.36, "Si91": 0.07, "Si97": 0.06}}]}}, "ends_in_HSE06": {"start": [{"atom": "H209", "bonds_angstrom": {"Si102": 1.473}}, {"atom": "Si102", "bonds_angstrom": {"H209": 1.473, "Si91": 2.33, "Si97": 2.335, "Si94": 2.343}, "bond_angles_degrees": [100.9, 108.7, 109.7, 110.8, 112.9, 113.3]}, {"atom": "Si91", "bonds_angstrom": {"Si102": 2.33, "Si81": 2.332, "Si99": 2.355, "Si88": 2.367}, "bond_angles_degrees": [96.6, 102.7, 111.9, 112.8, 113.9, 116.7]}, {"atom": "Si99", "bonds_angstrom": {"O190": 1.626, "O208": 1.638, "Si92": 2.35, "Si91": 2.355}, "bond_angles_degrees": [105.1, 107.6, 108.2, 110.0, 113.0, 113.0]}], "end": [{"atom": "H209", "bonds_angstrom": {"Si99": 1.567, "Si91": 1.634}, "bond_angles_degrees": [169.4]}, {"atom": "Si102", "bonds_angstrom": {"Si91": 2.287, "Si97": 2.348, "Si94": 2.354}, "bond_angles_degrees": [91.2, 99.3, 99.4]}, {"atom": "Si91", "bonds_angstrom": {"H209": 1.634, "Si102": 2.287, "Si81": 2.307, "Si88": 2.359}, "bond_angles_degrees": [95.2, 95.8, 102.1, 115.4, 116.1, 123.0]}, {"atom": "Si99", "bonds_angstrom": {"H209": 1.567, "O190": 1.599, "O208": 1.604, "Si92": 2.32}, "bond_angles_degrees": [98.9, 101.6, 107.6, 111.9, 112.3, 122.0]}]}, "near_atoms_in_HSE06_angstrom": {"start": {"H209": [-1.53, -1.28, 1.16], "Si91": [-0.12, 0.07, -1.39], "Si99": [1.45, 1.23, -0.08], "Si102": [-1.11, -1.67, -0.2], "O190": [0.73, 1.88, 1.22], "O208": [2.68, 0.28, 0.45], "O191": [-1.67, 1.12, 1.99], "Si131": [-0.61, 2.35, 1.98], "Si97": [0.48, -3.31, 0.28], "O108": [1.99, -2.72, 0.28], "Si81": [1.23, -1.27, -2.74], "Si88": [-1.56, 1.47, -2.63], "Si98": [3.88, -0.7, -0.1], "Si125": [-3.24, 0.69, 2.18], "Si92": [2.48, 2.85, -1.44], "Si94": [-2.84, -2.65, -1.44], "O152": [-3.67, -0.87, 1.95], "O197": [-0.04, -4.07, 1.61], "O107": [0.72, -4.46, -0.84], "O177": [0.33, -2.73, 3.76], "Si73": [-0.16, -2.62, -4.1], "Si80": [-2.9, 0.13, -4.04], "Si84": [3.95, 1.57, -2.76], "Si86": [-1.62, -4.01, -2.9], "Si123": [-4.92, -1.92, 1.92], "Si100": [3.67, 4.3, -0.07], "O171": [-4.47, -3.32, 1.24]}, "top, those over 0.1 Å from the start": {"H209": [0.0, 0.0, 0.0], "Si91": [-0.22, -0.09, -1.54], "Si102": [-1.31, -1.56, 0.07], "Si97": [0.36, -3.2, 0.27], "O108": [1.9, -2.63, 0.29], "O107": [0.65, -4.35, -0.86]}, "end, those over 0.1 Å from the start": {"H209": [0.58, 0.71, -0.76], "Si91": [-0.43, -0.28, -1.58], "Si99": [1.69, 1.42, 0.09], "Si102": [-1.33, -1.54, 0.1], "O190": [0.79, 1.91, 1.32], "O208": [2.76, 0.31, 0.52], "Si97": [0.33, -3.19, 0.28], "O108": [1.87, -2.6, 0.28], "Si92": [2.57, 2.91, -1.46], "O107": [0.64, -4.34, -0.85]}}, "other_routes_in_r²SCAN": ["Its top lies 0.06 eV over the given one's."], "run_times": ["r²SCAN relaxation in our DFT code (208 atoms): 37 s on 16 vCPUs (AMD EPYC).", "r²SCAN single point with a search for lower states in our DFT code, 4 runs (208 atoms): 67 to 167 s each on 16 vCPUs (AMD EPYC, Intel Xeon).", "sketches of the reaction's routes from a model of springs: 3 s on 2 vCPUs (AMD EPYC).", "searches for saddles and their ends with a learned potential, and not DFT (208 atoms): 25 s on one shared H100.", "r²SCAN single point in our DFT code, 4 runs (208 atoms): 21 to 27 s each on 16 vCPUs (AMD EPYC, Intel Xeon).", "r²SCAN relaxation of a reaction's end in our DFT code, 8 runs (208 atoms): 36 to 108 s each on 16 vCPUs (AMD EPYC, Intel Xeon).", "r²SCAN elastic band in our DFT code, 2 runs (208 atoms): 573 to 747 s each on 16 vCPUs (Intel Xeon).", "HSE06 relaxation in our DFT code (208 atoms): 17 s on one H200.", "HSE06 single point with a search for lower states in our DFT code, 4 runs (208 atoms): 24 to 27 s each on one H200.", "HSE06 relaxation of a reaction's end in our DFT code, 2 runs (208 atoms): 14 to 20 s each on one H200.", "HSE06 elastic band in our DFT code (208 atoms): 64 s on one H200.", "HISS single point with a search for lower states in our DFT code, 4 runs (208 atoms): 38 to 69 s each on one H200.", "RPBE single point with a search for lower states in our DFT code, 4 runs (208 atoms): 47 to 82 s each on 16 vCPUs (AMD EPYC, Intel Xeon).", "r²SCAN displacements of hydrogen in our DFT code, 3 runs (208 atoms): 88 to 111 s each on 16 vCPUs (AMD EPYC)."]}